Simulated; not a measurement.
{"formula": "Ti5TaIn4", "space_group": "P4/mmm", "property": "relaxed structure and formation energy", "method": {"name": "r²SCAN", "program": "dft", "known_error": "On alloys and other crystals with few anions or none in our tests, it missed measured formation enthalpies by 0.05 eV per atom and volumes by 1.5% on average. Its competing phases and elements may have used any of our builds. Put on one zero, their energies agreed within 0.13 meV per atom in nine of ten, but about one magnetic run in fifty ended in another state."}, "notes": ["A learned potential took the relaxation's first steps, and DFT finished it. No distortion of lower symmetry was looked for, except any that an order of spins or orbitals brings, so the crystal may be unstable against one.", "The values with spin–orbit coupling rest on a further run, with no atom moved and the spins started along c. All the others leave it out.", "The hull is built from a list of measured and predicted phases of these elements, in the same method. Most of those were relaxed by a learned potential and then loosely by DFT, which in a few left the potential's cell as it was.", "In our tests the cohesive energies of 22 transition metals missed by 0.4 eV per atom on average, and a compound carries its elements' errors in proportion.", "The states at the Fermi level are averaged over about 0.1 eV.", "A label such as Ti1 counts that element's sites, in the structure's order.", "The formation energy is relative to ω-Ti (lower in r²SCAN than its usual form), bcc Ta and tetragonal In.", "Our list of phases has no other structure of this formula, so none was compared.", "r²SCAN can give a metal moments that are too large, or that the real one lacks, and can choose the wrong order."], "caution": "Some of these results are doubtful; see the notes after them.", "structure": {"cell": {"a": 2.966, "c": 21.591}, "sites": [["Ti", "1a", 0, 0, 0], ["Ti", "2g", 0, 0, 0.2014], ["Ti", "2g", 0, 0, 0.4059], ["Ta", "1d", 0.5, 0.5, 0.5], ["In", "2h", 0.5, 0.5, 0.1005], ["In", "2h", 0.5, 0.5, 0.3019]], "relaxed_in": "r²SCAN", "before_relaxation": {"source": "a calculated one from the Alexandria database", "space_group": "P4/mmm", "cell": {"a": 2.99, "c": 21.278}, "sites": [["Ti", "1a", 0, 0, 0], ["Ti", "2g", 0, 0, 0.2005], ["Ti", "2g", 0, 0, 0.4053], ["Ta", "1d", 0.5, 0.5, 0.5], ["In", "2h", 0.5, 0.5, 0.1003], ["In", "2h", 0.5, 0.5, 0.3007]]}}, "values": {"formation_energy_eV_per_atom": -0.186, "energy_above_hull_meV_per_atom": 43, "cohesive_energy_eV_per_atom": 4.28, "band_gap_eV": 0.0, "states_at_fermi_level_per_eV_per_atom": 0.64, "unenhanced_sommerfeld_coefficient_mJ_per_K2_per_mol_of_atoms": 1.51, "density_g_per_cm3": 7.69, "volume_Å3_per_atom": 19.0, "magnetic_order": "antiferromagnetic", "kind_of_order_is_decided_in_this_method": true, "net_moment_μB_per_formula_unit": 0.0, "formation_energy_with_spin_orbit_eV_per_atom": -0.193, "band_gap_with_spin_orbit_eV": 0.0, "states_at_fermi_level_with_spin_orbit_per_eV_per_atom": 0.61, "dimensions_of_bonding": 3, "is_polar": false, "nearest_neighbours_Å": {"Ti–Ta": 2.92, "In–In": 2.97, "Ti–Ti": 2.97}, "neighbours": {"Ti1": "4 Ti at 2.97 Å and 8 In at 3.02 Å [cuboctahedron]", "Ti2": "4 Ti at 2.97 Å and 8 In at 3.02 Å [cuboctahedron]", "Ti3": "4 Ta at 2.92 Å, 4 Ti at 2.97 Å and 4 In at 3.07 Å [cuboctahedron]", "Ta": "8 Ti at 2.92 Å and 4 Ta at 2.97 Å [cuboctahedron]", "In1": "4 In at 2.97 Å and 8 Ti at 3.02 Å [cuboctahedron]", "In2": "4 In at 2.97 Å and 8 Ti (4 at 3.02 and 4 at 3.07 Å) [cuboctahedron]"}, "lowest_mixture_of_other_formulas": [{"formula": "TiIn", "space_group": "P4/mmm", "share_of_atoms": 0.6, "formation_energy_eV_per_atom": -0.263, "structure_is_from": "the Materials Project"}, {"formula": "Ti2TaIn", "space_group": "P4/mmm", "share_of_atoms": 0.4, "formation_energy_eV_per_atom": -0.18, "structure_is_from": "OQMD"}], "energy_above_that_mixture_meV_per_atom": 43}, "notes_on_the_results": {"notes": ["In its magnetic order, a distortion strains the crystal by up to 0.3%, which is averaged out in the structure that is given."]}, "run_times": {"relaxation_and_ground_state": ["The learned potential PET-MAD, first guess at the structure, which DFT may not use (10 atoms): 9 s on 4 vCPUs (AMD EPYC).", "r²SCAN single point, 9 runs (10 atoms): from 13 s (242 k-points, light settings) to 1.9 min (242 k-points, spin-polarised, light settings) on 4 vCPUs (AMD EPYC), summing to 5.5 min.", "r²SCAN single point, 11 runs (spin-polarised): from 17 s (20 atoms, 128 k-points, light settings) to 81 s (20 atoms, 288 k-points) on 16 vCPUs, summing to 6.5 min.", "r²SCAN relaxation, 3 runs (spin-polarised): from 16 s (10 atoms, 196 k-points, 5 steps) to 89 s (20 atoms, 100 k-points, 7 steps) on 16 vCPUs (AMD EPYC), summing to 2.1 min.", "r²SCAN single point (20 atoms, 121 k-points, spin-polarised, light settings): 2.7 min on 16 vCPUs (AMD EPYC).", "r²SCAN single point with band energies (20 atoms, 288 k-points, bands at 122 k-points, spin-polarised): 1.9 min on 16 vCPUs (AMD EPYC).", "r²SCAN single point with density of states (20 atoms, 70 k-points, 560-point k-mesh for the density of states, spin-polarised): 60 s on 16 vCPUs (AMD EPYC).", "r²SCAN+SOC single point with density of states (20 atoms, 70 k-points, 560-point k-mesh for the density of states): 4.0 min on 16 vCPUs (AMD EPYC).", "Together these used 5.2 vCPU-hours."]}}